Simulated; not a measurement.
{"material": "amorphous SiO₂/largely crystalline HfO₂ with an oxide layer of 50% Gd and 50% Ge", "family": "dipole layers between amorphous silica and largely crystalline hafnia", "design": {"dopant": "Ge", "codopant": "Gd", "share": 50}, "added_cations_1e14_per_cm2": {"Gd": 3.63, "Ge": 3.63}, "method": "Learned potentials made this structure. NEP89 quenched the two films, and PET-MAD relaxed them, and then, with every mass set to 25 u, melted the middle of the stack at 5000 K, held it at 3200 K for 4.5 ps, cooled it to 1400 K in 9 ps and then to 100 K, and relaxed it. r²SCAN in VASP at 420 eV (PAW, Γ point, dipole correction) then relaxed it for up to 12 steps, towards 0.12 eV/Å. Atoms tagged 0 stayed where the potentials put them, and those tagged 2 moved as one body. A threshold shift is the vacuum step of a blank, which is the same stack with a layer of HfO₂, less this stack's. The learned potential is poor for open 4f shells, so it melted Y in place of Gd, and only the DFT relaxation tells the two apart. There Gd is trivalent, with its 4f electrons held in the core, so their levels are left out of the gap. Our DFT code has no PAW file of Eu, Gd or Yb with 4f in the core, so VASP calculated these cells. The undoped ones are our DFT code's.", "check_against_measurements": "This method missed its check: for six elements, differences between mean shifts were 0.32 V off, where 0.25 was allowed and predicting no change gives 0.44. That supports a large change's direction, and not its size. The other quantities are unchecked. Measured with Gd alone, in other stacks: about −0.35 V from a cap of unknown dose, though +0.11 V without the gate's silicon overlayer (Caraveo-Frescas et al., Applied Physics Letters, 2012). No measured shift was compared for Ge.", "limits": "There is no silicon channel, gate metal or fixed charge, and the layer was put at the interface by hand. The potentials have no explicit long-range electrostatics. PET-MAD's energies favour large dipoles more than r²SCAN's do, so it probably exaggerates differences between layers. The slab's free faces can set its gap. The melt's height is fixed by an assumed volume for each oxide, which the added thickness mostly repeats.", "note": "This is one small glass. Its step scatters from glass to glass by 0.6 to 1.2 V, depending on the layer, so only the mean of many is a prediction. A state's shares are of its weight inside VASP's PAW spheres, and another division would give other shares.", "zero_of_the_shifts": "The blank only adds HfO₂ to HfO₂, which should shift nothing, yet its vacuum step lies 0.26 ± 0.05 V from that of the stack with no layer, for an unknown cause. So the zero of these shifts is unsure by about that much, and those from the blank were mostly more negative than the measured ones.", "threshold_shift_of_all_cells_V": {"mean": -0.28, "standard_error": 0.069, "cells": 125, "mean_from_the_stack_with_no_layer": -0.024}, "r2SCAN": {"vacuum_step_hafnia_less_silica_eV": -2.222, "slab_gap_eV": 3.448, "highest_filled_state_shares": {"O": 0.99, "Si": 0.01, "Hf": 0.0, "Gd": 0.0, "Ge": 0.01}, "lowest_empty_state_shares": {"O": 0.38, "Si": 0.02, "Hf": 0.2, "Gd": 0.17, "Ge": 0.23}, "threshold_shift_V": 1.454, "largest_force_left_eV_per_angstrom": 0.108, "dopants": {"Gd": {"effective_coordination_number": 5.2, "oxygen_bond_angstrom": 2.277, "share_of_its_oxygens_on_Si": 0.33, "share_of_its_oxygens_on_Hf": 0.62}, "Ge": {"effective_coordination_number": 4.14, "oxygen_bond_angstrom": 1.781, "share_of_its_oxygens_on_Si": 0.53, "share_of_its_oxygens_on_Hf": 0.2}}, "Si_O_Si_bridges": 42, "oxygens_on_one_Si": 13, "O_O_bonds": 0}, "structure_from_the_learned_potentials": {"cell_angstrom": [10.5, 10.5, 29.0], "elements": "O Si Si O O Si Si O O Si O O O O O O Si Si O O O O O Si O O O O O Si O O Si Si Si O O O O O Si O Si O O Si O Si O O O O O O Si Si Si O Si O Si O O O O O Si Si Si O O O O O Hf O O O O O Hf O Hf O Hf O O O O Hf O O O O O Hf O Hf Hf O Hf O O Hf Hf O O O O Hf O O Hf O O Hf Hf O Hf Hf O Hf Hf O O O Hf O O O O Hf O Hf O O Hf Hf O O O O O O O Gd O O O O O Ge O Gd O Gd Ge O O Ge Ge O O O O Gd", "tags": "1000100101101101111100110000111110100111001011001001100111001011001001112222122121212212112222211222212112121122122112121111112121122112221111111111111111111111111111", "positions_angstrom": [[1.418, 4.109, 11.469], [0.858, 0.258, 6.57], [0.683, 7.931, 6.222], [0.767, 7.976, 7.852], [1.927, 6.568, 14.945], [5.648, 7.048, 6.477], [1.409, 3.101, 6.635], [3.67, 5.685, 13.103], [6.904, 7.275, 5.424], [2.865, 1.152, 11.069], [6.19, 4.564, 15.682], [8.52, 2.298, 8.098], [5.992, 0.51, 11.821], [3.998, 0.511, 10.067], [2.857, 6.079, 7.942], [0.522, 1.249, 16.414], [7.211, 1.255, 16.221], [2.864, 5.296, 14.468], [4.657, 10.441, 14.116], [2.128, 8.909, 9.969], [10.346, 3.455, 6.377], [1.143, 9.414, 5.688], [2.356, 10.469, 12.052], [9.972, 8.237, 11.183], [4.306, 6.373, 5.821], [8.108, 4.556, 6.876], [7.948, 8.412, 7.509], [8.141, 2.042, 5.624], [8.617, 8.133, 12.011], [7.523, 2.539, 9.369], [0.029, 4.299, 9.485], [2.306, 6.376, 10.664], [3.56, 6.553, 11.694], [8.178, 8.204, 5.888], [5.601, 0.357, 10.229], [1.36, 10.481, 8.093], [1.685, 6.778, 5.694], [1.639, 1.906, 10.41], [6.21, 9.519, 9.501], [0.734, 8.498, 12.201], [8.206, 0.493, 6.178], [6.148, 6.028, 7.625], [8.451, 3.577, 12.097], [6.993, 0.261, 7.273], [8.203, 1.694, 17.421], [2.165, 8.947, 11.591], [1.627, 2.932, 8.222], [8.802, 3.104, 6.701], [10.081, 9.297, 9.92], [5.395, 8.51, 7.206], [6.852, 3.969, 9.127], [8.137, 2.542, 10.908], [4.613, 6.15, 10.463], [9.749, 0.4, 6.692], [2.838, 5.842, 6.348], [1.522, 3.455, 9.797], [9.619, 5.499, 10.032], [4.59, 8.655, 16.206], [6.639, 9.308, 7.941], [1.596, 1.596, 6.002], [6.554, 3.476, 14.558], [2.412, 4.269, 6.062], [3.448, 8.104, 12.17], [6.288, 1.553, 9.425], [9.667, 7.594, 5.699], [8.064, 9.692, 5.183], [3.254, 5.686, 9.494], [0.899, 9.18, 8.943], [7.376, 5.182, 8.193], [8.477, 6.004, 9.011], [9.728, 3.093, 12.973], [3.062, 4.121, 9.686], [4.787, 6.486, 22.005], [4.457, 8.236, 23.816], [3.308, 9.986, 23.39], [7.266, 4.736, 23.77], [8.65, 4.483, 19.313], [9.71, 8.239, 23.814], [7.308, 9.99, 21.811], [0.568, 3.122, 18.261], [0.645, 1.236, 22.284], [6.77, 9.276, 18.011], [5.901, 4.736, 22.292], [8.766, 8.251, 20.058], [3.311, 2.986, 23.388], [2.014, 4.742, 23.766], [3.144, 2.573, 17.748], [7.314, 6.48, 21.809], [1.826, 4.019, 14.149], [7.717, 9.962, 19.682], [4.784, 2.986, 21.997], [4.783, 9.989, 22.006], [10.036, 6.49, 22.001], [2.012, 1.236, 23.756], [9.709, 4.742, 23.817], [2.477, 10.0, 19.741], [3.548, 8.161, 19.913], [8.564, 6.487, 23.394], [5.9, 1.238, 22.295], [9.707, 1.232, 23.812], [8.563, 2.987, 23.399], [7.3, 10.218, 15.538], [2.059, 2.99, 21.804], [2.199, 2.978, 19.636], [5.001, 4.94, 17.353], [7.315, 2.987, 21.812], [6.281, 6.453, 17.98], [10.035, 2.99, 22.008], [8.688, 1.301, 19.826], [10.121, 1.134, 18.143], [10.029, 9.986, 21.995], [7.268, 8.236, 23.762], [10.32, 5.027, 18.368], [2.059, 9.984, 21.803], [2.064, 6.486, 21.804], [7.34, 2.959, 19.674], [7.504, 6.432, 19.69], [4.454, 1.241, 23.816], [5.052, 8.256, 18.43], [3.311, 6.485, 23.392], [3.416, 1.393, 20.032], [4.742, 1.482, 18.394], [2.568, 6.384, 19.729], [3.67, 2.076, 12.143], [3.46, 4.628, 19.366], [7.311, 4.141, 13.197], [0.65, 4.74, 22.289], [6.351, 4.797, 20.268], [2.016, 8.238, 23.761], [0.92, 1.077, 19.879], [6.629, 8.001, 14.495], [8.563, 9.986, 23.392], [7.265, 1.241, 23.771], [10.358, 8.222, 18.687], [6.192, 8.103, 20.162], [4.456, 4.732, 23.811], [0.649, 8.24, 22.286], [5.897, 8.238, 22.292], [0.949, 4.832, 20.132], [6.138, 1.176, 19.971], [1.193, 6.623, 18.246], [4.065, 10.063, 18.376], [0.192, 4.874, 16.332], [1.02, 8.294, 20.267], [3.741, 6.718, 17.797], [2.38, 8.073, 16.568], [3.562, 4.727, 15.811], [10.327, 5.762, 13.513], [8.75, 5.035, 11.405], [5.258, 2.716, 13.972], [0.068, 7.902, 16.179], [5.686, 9.378, 15.036], [8.684, 6.506, 15.196], [7.874, 6.596, 13.222], [9.023, 6.696, 18.131], [8.137, 8.225, 16.419], [4.944, 1.287, 13.021], [10.346, 6.817, 10.499], [9.245, 9.78, 18.039], [0.561, 4.253, 12.892], [10.481, 6.315, 15.267], [5.833, 3.318, 18.276], [7.558, 2.299, 15.02], [5.653, 1.231, 16.624], [1.449, 9.473, 18.043], [1.617, 3.003, 16.233]]}, "structure_after_r2SCAN": {"cell_angstrom": [10.5, 10.5, 29.0], "elements": "O Si Si O O Si Si O O Si O O O O O O Si Si O O O O O Si O O O O O Si O O Si Si Si O O O O O Si O Si O O Si O Si O O O O O O Si Si Si O Si O Si O O O O O Si Si Si O O O O O Hf O O O O O Hf O Hf O Hf O O O O Hf O O O O O Hf O Hf Hf O Hf O O Hf Hf O O O O Hf O O Hf O O Hf Hf O Hf Hf O Hf Hf O O O Hf O O O O Hf O Hf O O Hf Hf O O O O O O O Gd O O O O O Ge O Gd O Gd Ge O O Ge Ge O O O O Gd", "tags": "1000100101101101111100110000111110100111001011001001100111001011001001112222122121212212112222211222212112121122122112121111112121122112221111111111111111111111111111", "positions_angstrom": [[1.735, 3.962, 11.441], [0.858, 0.258, 6.57], [0.683, 7.931, 6.222], [0.767, 7.976, 7.852], [2.258, 6.38, 14.829], [5.648, 7.048, 6.477], [1.409, 3.101, 6.635], [3.971, 5.592, 13.0], [6.904, 7.275, 5.424], [2.994, 1.07, 11.145], [6.496, 4.538, 15.586], [8.52, 2.298, 8.098], [6.217, 0.442, 11.834], [4.127, 0.367, 10.198], [2.857, 6.079, 7.942], [0.858, 0.998, 16.275], [7.712, 1.193, 16.133], [3.192, 5.108, 14.361], [4.946, 10.328, 14.147], [2.129, 8.878, 9.978], [10.346, 3.455, 6.377], [1.143, 9.414, 5.688], [2.399, 10.408, 12.11], [10.005, 8.226, 11.158], [4.306, 6.373, 5.821], [8.108, 4.556, 6.876], [7.948, 8.412, 7.509], [8.141, 2.042, 5.624], [8.653, 8.071, 11.974], [7.536, 2.541, 9.364], [0.189, 4.303, 9.577], [2.372, 6.274, 10.674], [3.666, 6.51, 11.645], [8.178, 8.204, 5.888], [5.735, 0.295, 10.27], [1.36, 10.481, 8.093], [1.685, 6.778, 5.694], [1.847, 1.83, 10.371], [6.316, 9.473, 9.521], [0.75, 8.464, 12.208], [8.206, 0.493, 6.178], [6.148, 6.028, 7.625], [8.644, 3.543, 12.02], [6.993, 0.261, 7.273], [8.648, 1.58, 17.404], [2.185, 8.899, 11.6], [1.627, 2.932, 8.222], [8.802, 3.104, 6.701], [10.097, 9.33, 9.934], [5.395, 8.51, 7.206], [6.852, 3.969, 9.127], [8.247, 2.529, 10.851], [4.681, 6.201, 10.36], [9.749, 0.4, 6.692], [2.838, 5.842, 6.348], [1.688, 3.401, 9.791], [9.722, 5.5, 9.996], [5.064, 8.558, 16.18], [6.639, 9.308, 7.941], [1.596, 1.596, 6.002], [6.857, 3.408, 14.518], [2.412, 4.269, 6.062], [3.46, 8.031, 12.182], [6.317, 1.54, 9.465], [9.667, 7.594, 5.699], [8.064, 9.692, 5.183], [3.324, 5.659, 9.452], [0.899, 9.18, 8.943], [7.376, 5.182, 8.193], [8.537, 5.948, 8.993], [9.94, 3.021, 12.848], [3.224, 4.077, 9.571], [5.403, 6.233, 21.802], [5.073, 7.982, 23.613], [3.924, 9.733, 23.187], [7.882, 4.483, 23.566], [9.2, 4.219, 19.156], [10.326, 7.986, 23.61], [7.925, 9.736, 21.607], [1.082, 2.891, 18.094], [1.261, 0.983, 22.08], [7.312, 9.036, 17.808], [6.518, 4.482, 22.088], [9.336, 8.025, 19.889], [3.928, 2.733, 23.184], [2.63, 4.488, 23.563], [3.623, 2.288, 17.578], [7.93, 6.227, 21.605], [2.137, 3.856, 14.029], [8.26, 9.705, 19.509], [5.401, 2.733, 21.794], [5.399, 9.736, 21.802], [10.652, 6.237, 21.797], [2.628, 0.983, 23.553], [10.325, 4.488, 23.613], [3.05, 9.763, 19.566], [4.114, 7.919, 19.758], [9.181, 6.233, 23.19], [6.516, 0.985, 22.092], [10.323, 0.979, 23.608], [9.179, 2.734, 23.195], [7.894, 10.245, 15.328], [2.675, 2.737, 21.6], [2.72, 2.747, 19.437], [5.35, 4.746, 17.288], [7.931, 2.734, 21.609], [6.683, 6.176, 17.942], [10.651, 2.737, 21.805], [9.242, 1.051, 19.714], [10.62, 0.952, 18.081], [10.645, 9.733, 21.792], [7.884, 7.983, 23.559], [10.829, 4.799, 18.195], [2.675, 9.73, 21.6], [2.68, 6.233, 21.6], [7.883, 2.711, 19.452], [8.03, 6.171, 19.495], [5.07, 0.988, 23.613], [5.58, 8.022, 18.265], [3.927, 6.232, 23.188], [3.958, 1.196, 19.874], [5.256, 1.276, 18.279], [3.066, 6.199, 19.513], [3.824, 1.949, 12.259], [3.981, 4.429, 19.069], [7.514, 4.052, 13.134], [1.266, 4.487, 22.086], [6.914, 4.524, 20.078], [2.632, 7.985, 23.557], [1.491, 0.867, 19.724], [7.019, 8.04, 14.515], [9.179, 9.732, 23.189], [7.881, 0.987, 23.568], [10.872, 7.983, 18.516], [6.786, 7.914, 19.979], [5.072, 4.479, 23.608], [1.265, 7.987, 22.082], [6.513, 7.984, 22.088], [1.537, 4.584, 19.94], [6.698, 0.938, 19.79], [1.678, 6.382, 18.053], [4.646, 9.855, 18.311], [0.553, 4.651, 16.175], [1.606, 7.996, 20.063], [4.197, 6.562, 17.613], [2.868, 7.944, 16.33], [3.904, 4.545, 15.699], [10.667, 5.656, 13.402], [8.892, 5.026, 11.382], [5.579, 2.555, 14.029], [0.499, 7.733, 16.096], [6.14, 9.459, 15.106], [9.048, 6.396, 15.095], [7.974, 6.516, 13.221], [9.536, 6.444, 18.015], [8.716, 8.274, 16.186], [5.171, 1.178, 13.043], [10.419, 6.851, 10.416], [9.787, 9.605, 17.943], [0.819, 4.128, 12.816], [10.835, 6.141, 15.159], [6.316, 3.069, 18.089], [7.966, 2.365, 15.048], [6.142, 0.895, 16.484], [1.98, 9.259, 17.908], [2.058, 2.696, 16.028]]}, "run_times": ["melt and quench of 2 cells with the learned potential PET-MAD, 64 runs (166 atoms): 2,104 to 4,694 s each on 4 vCPUs (AMD EPYC, Intel Xeon).", "r²SCAN relaxation in VASP, 128 runs (166 atoms): 551 to 18,823 s each on 16 vCPUs (AMD EPYC, Intel Xeon).", "HSE06 single point in VASP, 4 runs (166 atoms): 1,430 to 2,333 s each on 16 vCPUs (AMD EPYC, Intel Xeon)."]}